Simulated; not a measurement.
{"formula": "TlTaS3", "space_group": "Pnma", "property": "the paramagnet's gap, local moments and mass enhancement, from its d electrons' repulsion", "method": {"name": "DFT+DMFT, starting from the crystal as relaxed in r²SCAN", "program": "w2dynamics 1.1.5; Quantum ESPRESSO 7.5; TRIQS 4.0.2", "settings": {"double_counting": "fixed", "bands": "pbesol", "kelvin": 600, "anion_u": true}, "run_in": "PBEsol+DMFT at 600 K with a fixed double counting", "by_quantity": ["band gap: PBEsol+DMFT at 600 K with a fixed double counting, paramagnetic"], "in_general": "Dynamical mean-field theory solves open d shells' density–density repulsion by quantum Monte Carlo, without magnetic order, spin–orbit coupling or correlations between atoms. It starts from DFT, with a fixed U lowering anions' p levels. U is from linear response (±0.5 eV), and J 70% of the atom's. Gaps are mostly within 1 eV of measurement (Fe₂O₃'s is nearly doubled), γ within about threefold. Some Mott insulators stay metallic. This calculation starts from PBEsol's bands. In our tests its gaps on r²SCAN's and PBEsol's bands differed by up to about 0.8 eV, either way. On r²SCAN's its γ was lower in 9 of 10 metals, typically by 15%, and so further below measurement in 8. On r²SCAN's bands over a third of the high-spin oxides of Mn, Fe and Co didn't settle, and so got no values. On PBEsol's, the fluoride MnF₂'s gap is 2 to 4 eV too narrow. Quantum ESPRESSO gives the bands and U. TRIQS gives the orbitals and lattice sums, and w2dynamics the Monte Carlo, which TRIQS repeats. Our own scripts run the loop, fit the self-energy, and derive gaps, masses and γ.", "caveats": ["A broad band may give none, though it holds many states. The gap is found from a self-energy that is continued from imaginary frequencies, so gaps that differ by under about 0.4 eV may differ only by noise.", "Hund's coupling, the double counting and the use of a U on anions were chosen here to suit measured gaps, masses and heat capacities, perhaps including this crystal's."]}, "values": {"paramagnet's_state_by_DMFT_(insulator_semimetal_bad_metal_damped_metal_or_Fermi_liquid)": "insulator", "paramagnet's_gap_by_DMFT_in_eV": 0.6, "magnetic_ions'_share_of_the_states_at_the_poorer_edge_of_the_gap_by_DMFT_taken_as_0_if_there_is_no_gap_or_a_wide_band_sets_it_in_%": 0, "mass_enhancement_by_DMFT": null, "electronic_heat_capacity_coefficient_γ_by_DMFT_per_formula_unit_in_mJ/(mol_K²)": null, "paramagnet's_largest_lasting_local_moment_along_one_axis_by_DMFT_in_μB": 0.0, "largest_instantaneous_local_moment_along_one_axis_by_DMFT_in_μB": 1.59}, "structure": {"cell": {"a": 9.34, "b": 3.519, "c": 14.456}, "sites": [["Tl", "4c", 0.0253, 0.25, 0.1726], ["Ta", "4c", 0.3389, 0.25, 0.9305], ["S", "4c", 0.2461, 0.25, 0.7875], ["S", "4c", 0.3082, 0.25, 0.5], ["S", "4c", 0.479, 0.25, 0.0982]], "relaxed_in": "r²SCAN", "starting_structure": "a measured one from the Crystallography Open Database"}, "notes_on_the_results": {"notes": ["DFT+DMFT of the paramagnet at 600 K, by w2dynamics and TRIQS on Quantum ESPRESSO's PBEsol bands without spin. The p levels are lowered by a fixed U, from linear response in other compounds: 3 eV on S. The d shells have U from linear response and J at 70% of the free atom's: 2.7 and 0.45 eV for Ta. Spin–orbit coupling is left out, though in Ta it can decide the state. The double counting is fixed at the bands' own d counts, which holds the shells near those, in place of the density's feedback.", "The paramagnet is an insulator, with a gap of 0.6 eV, where the bands have a gap of 0.6 eV. In their nearest 0.5 eV, the main bodies of states are 7% Ta d on the filled side and 69% Ta d on the empty one.", "Ta's d shell holds 3.56 electrons with its share of the bonds (3.60 in the bands), and that number fluctuates by ±1.18. Electrons in each orbital: t₂g 0.49; t₂g 0.63; t₂g 0.67; eg 0.88; eg 0.90.", "Ta's moment is 1.59 μB at any instant, as a root mean square along one axis, and 0.02 μB of that lasts rather than being screened. Its d states peak at about −3.5, +2.1 and +3.8 eV from the middle of the gap. Peaks that lie over 1 eV away are rough, and may merge. A broad band may give none, though it holds many states. The gap is found from a self-energy that is continued from imaginary frequencies, so gaps that differ by under about 0.4 eV may differ only by noise."]}, "run_times": {"this_calculation": ["Quantum ESPRESSO, DFPT@PBEsol linear-response Hubbard U with its ground state (20 atoms, 1 perturbed atom, coarse k- and q-meshes): 8.5 min on 16 vCPUs (AMD EPYC)."]}}